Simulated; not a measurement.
{"formula": "Cs2AgIrF6", "space_group": "Fm-3m", "property": "spin–orbit splittings at the band edges", "method": {"name": "r²SCAN with spin–orbit coupling", "program": "dft", "known_error": "In our tests on 11 semiconductors with no atom heavier than tellurium, r²SCAN's split-off energies were typically 5% under the measured ones (in Carrier and Wei, arXiv:cond-mat/0403409), while its gaps are usually too narrow, and its spin splittings have had only one test against measurement (Sakano et al., arXiv:1205.3005)."}, "notes": ["The bands, and so the gap, were made self-consistent with spin–orbit coupling, with no atom moved.", "The crystal has an inversion, which with time reversal keeps every level twofold, so no band's spins are split.", "The remaining notes are on the crystal's structure and ground state.", "r²SCAN puts Cu's and Ag's filled d levels too high, so such a compound's gap is typically 1 to 2 eV too narrow, and can close.", "With spin–orbit coupling a gap in r²SCAN is usually too narrow, so it needn't be nearer the real one than the gap without."], "values": {"r²SCAN_gap_without_the_coupling_eV": 2.01, "r²SCAN_gap_with_the_coupling_eV": 1.67, "valence_top_at": "X", "conduction_bottom_at": "X", "valence_split_off_energy_eV": 0.75, "valence_spin_splitting_meV": 0, "valence_spin_splitting_coefficient_α_eV_Å": 0, "conduction_spin_splitting_meV": 0, "conduction_spin_splitting_coefficient_α_eV_Å": 0}, "structure": {"cell": {"a": 8.898}, "sites": [["Cs", "8c", 0.25, 0.25, 0.25], ["Ag", "4a", 0, 0, 0], ["Ir", "4b", 0.5, 0.5, 0.5], ["F", "24e", 0.272, 0, 0]], "relaxed_in": "r²SCAN", "starting_structure": "a calculated one from the Alexandria database"}, "ground_state": {"method": "r²SCAN", "program": "dft", "energy_above_hull_meV_per_atom": 37, "magnetic_order": "none"}, "notes_on_the_results": {"notes": ["Without the coupling, the valence edge at X has three levels within 57 meV. With it, the second pair of levels there lies 747 meV lower than the first, and the third 753 meV lower. That fits one threefold level which the crystal field has split, with a split-off energy of 749 meV, though the levels' orbitals weren't examined. The coupling has the reverse of its sign in p orbitals, so papers often give this energy a minus sign.", "Without the coupling, the conduction edge isn't a threefold level that lies clear of the other bands, so it gets no split-off energy."]}, "run_times": {"this_property": ["r²SCAN+SOC single point with band energies (10 atoms, 4×4×4 k-mesh, with a search for the band edges over many further k-points): 7 s on 16 vCPUs (Intel Xeon)."]}}